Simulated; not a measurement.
{"formula": "CsNiAsO4", "space_group": "R-3", "property": "band gap", "method": {"name": "HSE06, without phonons or spin–orbit coupling", "program": "dft", "known_error": "In our tests on 44 magnetic insulators of 3d metals, HSE06 missed the measured gap, mostly an edge of absorption, by 0.7 eV on average, and was usually too wide."}, "notes": ["Whether the gap is direct is judged in the zone of the magnetic cell, which is twice as large as the crystal's primitive cell and folds its bands.", "Excitations within a partly filled d shell can absorb light far below this gap.", "The remaining notes are on the crystal's structure and ground state.", "r²SCAN+U can choose the wrong magnetic order, or give one to a crystal that really has none."], "values": {"band_gap_eV": 4.77, "gap_type": "direct", "least_direct_gap_eV": 4.77, "sizes_of_the_largest_moments_within_atomic_spheres_μB": {"Ni": 1.73}}, "structure": {"cell": {"a": 5.058, "c": 31.317}, "sites": [["Cs", "6c", 0, 0, 0.2105], ["Ni", "6c", 0, 0, 0.3343], ["As", "6c", 0, 0, 0.0545], ["O", "6c", 0, 0, 0.108], ["O", "18f", 0.0087, 0.3461, 0.6291]], "relaxed_in": "r²SCAN+U (U = 2.4 eV on Ni)", "starting_structure": "a calculated one from the Open Quantum Materials Database"}, "ground_state": {"method": "r²SCAN+U", "program": "dft", "energy_above_hull_meV_per_atom": 0, "band_gap_eV": 3.74, "magnetic_order": "antiferromagnetic"}, "run_times": {"this_property": ["HSE06 single point with band energies (28 atoms, 16 k-points, bands at 5 k-points, spin-polarised): 3.1 min on 16 vCPUs (Intel Xeon)."]}}